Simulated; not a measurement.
{"formula": "W3Ga", "space_group": "Pm-3n", "property": "optical response and colour of a metal", "method": {"name": "r²SCAN", "program": "dft", "known_error": "In our tests on 21 metals, its reflectance near 633 nm missed the measured one by 4 percentage points in the median, but by 19 to 28 in copper, TiN and AuAl₂, and in an earlier test by 38 in VN."}, "notes": ["The spectrum is that of independent particles, without local fields or spin–orbit coupling. The free electrons' damping isn't calculated, but taken as 0.1 eV. The transitions between bands are smeared by 0.1 eV, and their lifetimes, which would smooth peaks and dips, are left out.", "A reflectance is a flat surface's at normal incidence, and the colour is that of its mirror reflection in daylight. They and ε are means over polarisations. The film is free-standing and has that mean ε, and the sunlight is AM1.5G. The sphere is far smaller than the wavelength, and a value for a range is a mean over photon energy.", "The lowest plasmon is taken as the first energy at which ε₁ rises through zero with an ε₂ under 2, or under 5 if that zero is sharp. The strongest peak of energy loss can lie far higher. Over 8 eV ε₁ often grazes zero, so the plasmon can be many eV wide, and another zero could have counted. Its energy hasn't been tested against measurement."], "structure": {"cell": {"a": 4.966}, "sites": [["W", "6c", 0.25, 0, 0.5], ["Ga", "2a", 0, 0, 0]], "relaxed_in": "r²SCAN", "starting_structure": "a calculated one from the Alexandria database"}, "values": {"unscreened_plasma_energy_of_free_electrons_eV": 4.84, "lowest_plasmon_eV": 22.25, "interband_onset_eV": null, "reflectance_percent": {"450 nm": 55, "550 nm": 57, "633 nm": 58, "650 nm": 59}, "permittivity_at_633_nm": {"ε1": 7.6, "ε2": 32}, "interband_ε2": {"0.5 eV": 40, "0.75 eV": 49, "1 eV": 27, "1.25 eV": 21, "1.5 eV": 29, "2 eV": 30, "3 eV": 25, "5 eV": 17}, "colour_CIELAB": {"L*": 80, "a*": 0, "b*": 1, "C*": 1}, "sunlight_absorbed_by_an_opaque_piece_percent": 42, "daylight_through_a_10_nm_film_percent": 14, "absorption_of_a_small_sphere_in_water_um2_per_um3": {"400 to 700 nm": 8.6, "700 to 1350 nm": 4.0}, "mean_interband_ε2_from_800_to_2500_nm": 33}, "ground_state": {"method": "r²SCAN", "program": "dft", "energy_above_hull_meV_per_atom": 71, "magnetic_order": "none"}, "notes_on_the_results": {"notes": ["The mean ε₁ first rises through zero at 1.09 eV, but with an ε₂ of 25 that is too damped to count as a plasmon. The lowest zero that is sharp, or has little loss, is the plasmon at 22.25 eV.", "Up to 8 eV, the mean ε₂ of the transitions between bands has local peaks of 54 at 0.7 eV and 34 at 1.8 eV. It is already over 1 at 0.3 eV, the lowest energy that is looked at, so no onset is given. A clear window, in which it stays under 1 just above the plasmon, is looked for only where the plasmon lies under 5 eV.", "Between 0.5 and 5 eV, a small sphere of it in water absorbs with its most prominent peak at 1.16 eV, where its cross-section for each volume is 4.9 μm² per μm³ and ε is 4.7 + 22i. By 5 eV that cross-section has risen further, to 32. The sphere's plasmon needs ε₁ near −3.5 and a small ε₂."]}, "run_times": {"this_property": ["r²SCAN single point with independent-particle optics (8 atoms, 500 k-points, 126 bands, k·p interpolation between the k-points): 44 s on 4 vCPUs (Intel Xeon)."]}}